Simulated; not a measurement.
{"formula": "KHSiO3", "space_group": "Cmce", "property": "effective masses", "method": {"name": "r²SCAN without spin–orbit coupling or phonons, as the bare bands' conductivity masses, averaged over each edge's carriers at 300 K", "program": "The DFT code and BoltzTraP2 26.3.1", "known_error": "We have no test on bands as narrow as its holes', whose masses depend strongly on the functional, and whose real carriers often hop as small polarons, while in our tests the electrons' masses of 12 semiconductors were 8% off HSE06's."}, "notes": ["A carrier's mass is the harmonic mean over directions.", "The distance to the next band is the least at one k-point, among the states within 0.1 eV of the edge.", "Values are capped at 50 mₑ. A heavier mass is only rough, and the interpolation's noise can make it far too light.", "Coordinates of k are in the reciprocal axes of the conventional cell.", "The remaining notes are on the crystal's structure and ground state.", "The gap in r²SCAN is typically 20 to 30% too narrow, by our tests."], "values": {"electron_mass_mₑ": 0.51, "electron_density_of_states_mass_mₑ": 0.5, "effective_density_of_conduction_states_at_300_K_per_cm3": 9e+18, "conduction_bottom_at": "Γ", "distance_to_the_next_conduction_band_eV": 1.12, "hole_mass_mₑ": 7.6, "hole_masses_by_direction_mₑ": {"along b": 3.3, "along a": 12, "along c": "over 50"}, "hole_density_of_states_mass_mₑ": 13, "effective_density_of_valence_states_at_300_K_per_cm3": 1.1e+21, "valence_top_at": "near k = (0, 0.51, 0)", "distance_to_the_next_valence_band_eV": 0.0}, "structure": {"cell": {"a": 11.537, "b": 9.622, "c": 11.221}, "sites": [["K", "8e", 0.25, 0.2378, 0.25], ["K", "8f", 0, 0.1806, 0.5424], ["H", "8c", 0.25, 0.25, 0], ["H", "8f", 0, 0.1659, 0.3092], ["Si", "8d", 0.1976, 0, 0], ["Si", "8f", 0, 0.0161, 0.8152], ["O", "8f", 0, 0.0606, 0.3149], ["O", "8f", 0, 0.1789, 0.8004], ["O", "16g", 0.1131, 0.0469, 0.1122], ["O", "16g", 0.2273, 0.1346, 0.5339]], "relaxed_in": "r²SCAN", "starting_structure": "a measured one from the Crystallography Open Database"}, "ground_state": {"method": "r²SCAN", "program": "dft", "energy_above_hull_meV_per_atom": 0, "magnetic_order": "none"}, "notes_on_the_results": {"notes": ["Holes, whose edge lies at a point near k = (0, 0.51, 0): 3.29 mₑ along b, 11.6 along a and 190 along c, with a harmonic mean of 7.58. Their density-of-states mass, with all bands and valleys, is 12.8 mₑ. At the edge's own wavevector, the next band lies 0.02 eV lower. Among the states within 0.1 eV of the edge, that vertical distance falls to zero."]}, "run_times": {"this_property": ["r²SCAN single point with band energies, 5 runs (48 atoms, 16 k-points): from 16 s (bands at 24 k-points) to 88 s (bands at 320 k-points) on 16 vCPUs (AMD EPYC), summing to 4.5 min.", "r²SCAN single point with band energies (48 atoms, 16 k-points, bands at 1 k-point): 19 s on 4 vCPUs (AMD EPYC).", "BoltzTraP2, band interpolation and Boltzmann transport (48 atoms, 15 bands, 255 irreducible k-points): 7 s on 4 vCPUs (AMD EPYC).", "Together these used 74 vCPU-minutes."]}}